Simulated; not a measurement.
{"material": "amorphous SiO₂/largely crystalline HfO₂ with an oxide layer of Sc", "family": "dipole layers between amorphous silica and largely crystalline hafnia", "design": {"dopant": "Sc", "codopant": null, "share": 50}, "added_cations_1e14_per_cm2": {"Sc": 7.26}, "method": "Learned potentials made this structure. NEP89 quenched the two films, and PET-MAD relaxed them, and then, with every mass set to 25 u, melted the middle of the stack at 5000 K, held it at 3200 K for 4.5 ps, cooled it to 1400 K in 9 ps and then to 100 K, and relaxed it. r²SCAN at 500 eV (PAW, Γ point, dipole correction) then relaxed it for up to 12 steps, towards 0.12 eV/Å. Atoms tagged 0 stayed where the potentials put them, and those tagged 2 moved as one body. The undoped stacks' and crystalline oxides' values were calculated beforehand in the DFT code, with the same PAW files. A threshold shift is the vacuum step of a blank, which is the same stack with a layer of HfO₂, less this stack's.", "check_against_measurements": "This method missed its check: for six elements, differences between mean shifts were 0.32 V off, where 0.25 was allowed and predicting no change gives 0.44. That supports a large change's direction, and not its size. The other quantities are unchecked. Measured with Sc alone, in other stacks: −0.05 V for a whole film of its oxide, with fixed charge taken out (Adachi et al., ECS Transactions 11(4), 157, 2007).", "limits": "There is no silicon channel, gate metal or fixed charge, and the layer was put at the interface by hand. The potentials have no explicit long-range electrostatics. PET-MAD's energies favour large dipoles more than r²SCAN's do, so it probably exaggerates differences between layers. The slab's free faces can set its gap. The melt's height is fixed by an assumed volume for each oxide, which the added thickness mostly repeats.", "note": "This is one small glass. Its step scatters from glass to glass by 0.6 to 1.2 V, depending on the layer, so only the mean of many is a prediction. A state's shares are as the DFT code divides it among the atoms, and another division would give other shares.", "zero_of_the_shifts": "The blank only adds HfO₂ to HfO₂, which should shift nothing, yet its vacuum step lies 0.26 ± 0.05 V from that of the stack with no layer, for an unknown cause. So the zero of these shifts is unsure by about that much, and those from the blank were mostly more negative than the measured ones. This layer's mean shift is negative from the blank and positive from the stack with no layer, so the calculation doesn't show which way it moves a threshold.", "threshold_shift_of_all_cells_V": {"mean": -0.062, "standard_error": 0.065, "cells": 127, "mean_from_the_stack_with_no_layer": 0.209}, "r2SCAN": {"vacuum_step_hafnia_less_silica_eV": -2.523, "slab_gap_eV": 4.14, "highest_filled_state_shares": {"Si": 0.02, "O": 0.95, "Hf": 0.01, "Sc": 0.02}, "lowest_empty_state_shares": {"Si": 0.0, "O": 0.39, "Hf": 0.59, "Sc": 0.01}, "threshold_shift_V": 0.83, "largest_force_left_eV_per_angstrom": 0.076, "dopants": {"Sc": {"effective_coordination_number": 5.1, "oxygen_bond_angstrom": 2.104, "share_of_its_oxygens_on_Si": 0.59, "share_of_its_oxygens_on_Hf": 0.55}}, "Si_O_Si_bridges": 38, "oxygens_on_one_Si": 20, "O_O_bonds": 0}, "structure_from_the_learned_potentials": {"cell_angstrom": [10.5, 10.5, 29.0], "elements": "Si O O O O O Si O O O O O Si Si O Si O O O Si O O O Si O Si Si Si O O Si Si O Si Si Si O O O Si Si O Si O O Si O O O O O Si O Si O O O O Si O Si O Si O O O O O O O O O O O O O O O Hf Hf O O O O O Hf Hf Hf Hf O O O O O O O Hf O Hf Hf O Hf O Hf Hf O O O O O Hf O O O O O O Hf O O O Hf O O Hf Hf O Hf O O Hf O Hf Hf O Hf O O O O O O Hf Hf O Sc Sc O Sc O Sc O O Sc O O O O O Sc O Sc O Sc", "tags": "11011111001111111000010010000111011000100000100000101010101000101110011111122212122121211121221121222221222111211212211212111112221221221112221111111111111111111111", "positions_angstrom": [[9.43, 0.102, 13.859], [3.318, 7.417, 14.986], [5.498, 1.942, 7.887], [6.098, 1.592, 14.513], [8.943, 9.08, 13.427], [4.534, 7.568, 11.808], [2.56, 6.948, 9.429], [9.668, 3.647, 14.385], [8.62, 5.064, 6.787], [3.021, 6.167, 8.093], [4.328, 1.77, 12.609], [9.856, 5.008, 11.393], [4.712, 8.605, 10.544], [6.4, 5.417, 13.085], [2.596, 5.865, 13.081], [9.96, 7.894, 12.659], [7.39, 5.764, 11.865], [2.45, 4.68, 5.884], [6.457, 4.384, 8.116], [3.416, 8.642, 6.348], [3.221, 0.674, 7.527], [8.268, 5.892, 9.34], [1.993, 8.897, 7.144], [6.089, 3.212, 7.064], [0.981, 8.327, 12.75], [8.752, 9.887, 7.409], [2.376, 6.126, 6.578], [6.188, 8.374, 7.899], [5.011, 3.895, 6.061], [3.802, 1.691, 10.001], [2.835, 5.867, 14.715], [4.562, 1.232, 14.152], [9.232, 0.253, 6.109], [8.704, 6.01, 10.905], [9.956, 7.188, 16.907], [0.744, 7.982, 7.67], [3.233, 3.182, 7.879], [9.786, 8.64, 7.581], [1.038, 7.467, 9.195], [7.53, 5.58, 7.903], [8.826, 3.444, 6.688], [0.48, 1.343, 7.727], [0.002, 1.269, 6.167], [3.533, 9.895, 5.318], [1.299, 3.2, 12.574], [3.462, 3.5, 6.28], [7.404, 2.807, 6.217], [4.726, 8.61, 7.281], [8.807, 0.345, 8.728], [3.287, 2.171, 5.373], [0.568, 0.195, 14.012], [3.953, 1.818, 8.428], [2.241, 0.419, 11.744], [2.821, 0.724, 5.92], [2.889, 5.899, 10.612], [9.991, 2.781, 5.76], [4.731, 10.081, 11.161], [9.069, 2.975, 8.23], [3.763, 6.12, 11.95], [6.768, 6.92, 7.481], [9.789, 1.638, 8.787], [0.836, 6.633, 6.74], [3.755, 0.862, 11.4], [7.237, 9.408, 7.235], [3.389, 8.314, 9.668], [10.41, 1.811, 10.241], [6.722, 4.128, 14.002], [3.229, 7.18, 5.667], [1.272, 0.677, 5.406], [9.251, 7.55, 11.238], [1.069, 5.344, 19.583], [5.995, 8.431, 9.537], [8.995, 5.348, 20.0], [9.473, 3.664, 17.925], [9.284, 0.24, 17.89], [10.122, 5.409, 23.633], [2.065, 5.415, 23.672], [7.633, 3.667, 21.864], [5.235, 6.919, 16.016], [0.917, 0.159, 23.253], [1.773, 9.391, 16.04], [10.159, 3.658, 21.676], [2.066, 8.908, 23.673], [6.912, 3.41, 18.95], [4.866, 5.421, 23.614], [0.048, 0.246, 19.601], [3.497, 8.913, 22.138], [0.051, 3.642, 19.694], [0.61, 1.551, 12.038], [6.86, 8.13, 16.51], [4.868, 1.92, 23.616], [9.276, 5.839, 16.306], [10.159, 7.161, 21.676], [4.908, 7.165, 21.656], [1.114, 2.015, 19.783], [9.024, 1.885, 19.969], [8.75, 5.416, 22.16], [0.9, 7.224, 17.602], [8.749, 1.916, 22.16], [0.917, 7.161, 23.255], [7.635, 7.168, 21.865], [6.158, 0.169, 23.248], [4.866, 8.918, 23.612], [2.388, 8.946, 17.944], [0.918, 3.66, 23.255], [2.379, 0.161, 21.855], [4.906, 3.664, 21.66], [4.299, 3.297, 17.641], [4.083, 7.47, 17.673], [6.306, 5.38, 16.744], [6.159, 3.668, 23.248], [1.069, 2.238, 16.425], [3.697, 8.917, 19.951], [7.306, 5.418, 23.677], [4.245, 1.902, 19.946], [2.381, 3.664, 21.858], [10.122, 8.917, 23.632], [7.806, 9.131, 18.241], [7.445, 2.873, 16.384], [2.068, 1.91, 23.672], [6.707, 0.473, 18.392], [6.159, 7.168, 23.245], [6.222, 8.716, 19.372], [9.61, 6.672, 13.695], [4.871, 7.129, 19.543], [7.826, 5.159, 18.158], [1.048, 8.798, 19.595], [3.498, 1.913, 22.141], [7.309, 1.92, 23.682], [7.631, 0.17, 21.866], [4.975, 3.781, 19.469], [7.306, 8.92, 23.678], [3.497, 5.416, 22.14], [4.977, 0.024, 19.46], [2.378, 7.164, 21.853], [8.749, 8.919, 22.159], [8.939, 9.122, 19.972], [3.829, 5.394, 20.004], [4.182, 5.143, 15.285], [4.906, 0.166, 21.659], [10.126, 1.91, 23.629], [10.157, 0.157, 21.673], [0.031, 6.998, 19.661], [8.037, 1.964, 18.075], [6.314, 5.801, 19.321], [5.457, 3.53, 15.802], [7.936, 2.486, 14.389], [1.435, 5.22, 15.192], [2.288, 9.204, 14.115], [9.096, 1.247, 12.772], [0.291, 0.323, 16.278], [6.391, 6.723, 14.159], [3.879, 10.482, 17.805], [0.069, 3.982, 16.041], [1.384, 0.226, 18.04], [8.921, 7.206, 18.267], [9.539, 8.514, 16.115], [3.831, 2.14, 15.34], [8.871, 0.651, 15.266], [8.171, 7.551, 14.848], [3.957, 10.239, 14.201], [0.315, 4.806, 13.083], [4.947, 5.133, 12.39], [2.965, 1.795, 17.15]]}, "structure_after_r2SCAN": {"cell_angstrom": [10.5, 10.5, 29.0], "elements": "Si O O O O O Si O O O O O Si Si O Si O O O Si O O O Si O Si Si Si O O Si Si O Si Si Si O O O Si Si O Si O O Si O O O O O Si O Si O O O O Si O Si O Si O O O O O O O O O O O O O O O Hf Hf O O O O O Hf Hf Hf Hf O O O O O O O Hf O Hf Hf O Hf O Hf Hf O O O O O Hf O O O O O O Hf O O O Hf O O Hf Hf O Hf O O Hf O Hf Hf O Hf O O O O O O Hf Hf O Sc Sc O Sc O Sc O O Sc O O O O O Sc O Sc O Sc", "tags": "11011111001111111000010010000111011000100000100000101010101000101110011111122212122121211121221121222221222111211212211212111112221221221112221111111111111111111111", "positions_angstrom": [[9.445, 0.084, 13.785], [3.363, 7.411, 14.904], [5.498, 1.942, 7.887], [6.195, 1.506, 14.439], [8.985, 9.061, 13.345], [4.552, 7.559, 11.799], [2.562, 6.956, 9.418], [9.688, 3.665, 14.31], [8.62, 5.064, 6.787], [3.021, 6.167, 8.093], [4.371, 1.758, 12.596], [9.954, 5.02, 11.312], [4.73, 8.6, 10.532], [6.445, 5.383, 13.015], [2.649, 5.814, 13.034], [10.002, 7.876, 12.586], [7.476, 5.698, 11.832], [2.45, 4.68, 5.884], [6.457, 4.384, 8.116], [3.416, 8.642, 6.348], [3.221, 0.674, 7.527], [8.292, 5.882, 9.317], [1.993, 8.897, 7.144], [6.089, 3.212, 7.064], [1.03, 8.277, 12.678], [8.752, 9.887, 7.409], [2.376, 6.126, 6.578], [6.188, 8.374, 7.899], [5.011, 3.895, 6.061], [3.802, 1.682, 10.002], [2.873, 5.862, 14.66], [4.65, 1.18, 14.112], [9.232, 0.253, 6.109], [8.764, 5.991, 10.856], [10.011, 7.221, 16.808], [0.744, 7.982, 7.67], [3.233, 3.182, 7.879], [9.786, 8.64, 7.581], [1.04, 7.472, 9.199], [7.53, 5.58, 7.903], [8.826, 3.444, 6.688], [0.48, 1.343, 7.727], [0.002, 1.269, 6.167], [3.533, 9.895, 5.318], [1.33, 3.155, 12.561], [3.462, 3.5, 6.28], [7.404, 2.807, 6.217], [4.726, 8.61, 7.281], [8.807, 0.345, 8.728], [3.287, 2.171, 5.373], [0.587, 0.164, 13.919], [3.953, 1.818, 8.428], [2.295, 0.373, 11.765], [2.821, 0.724, 5.92], [2.903, 5.892, 10.585], [9.991, 2.781, 5.76], [4.773, 10.074, 11.15], [9.069, 2.975, 8.23], [3.804, 6.1, 11.898], [6.768, 6.92, 7.481], [9.789, 1.638, 8.787], [0.836, 6.633, 6.74], [3.796, 0.848, 11.392], [7.237, 9.408, 7.235], [3.395, 8.316, 9.676], [10.428, 1.802, 10.237], [6.729, 4.095, 13.945], [3.229, 7.18, 5.667], [1.272, 0.677, 5.406], [9.272, 7.54, 11.181], [1.168, 5.386, 19.469], [6.011, 8.423, 9.536], [9.104, 5.397, 19.894], [9.543, 3.708, 17.815], [9.384, 0.288, 17.791], [10.254, 5.461, 23.524], [2.197, 5.467, 23.563], [7.765, 3.719, 21.755], [5.283, 6.922, 15.92], [1.049, 0.212, 23.144], [1.849, 9.412, 15.925], [10.292, 3.711, 21.567], [2.198, 8.961, 23.564], [7.001, 3.455, 18.855], [4.999, 5.473, 23.505], [0.159, 0.294, 19.478], [3.63, 8.966, 22.029], [0.14, 3.695, 19.576], [0.653, 1.509, 12.012], [6.921, 8.114, 16.421], [5.0, 1.972, 23.507], [9.288, 5.884, 16.218], [10.291, 7.213, 21.567], [5.04, 7.218, 21.547], [1.222, 2.078, 19.61], [9.139, 1.943, 19.87], [8.882, 5.469, 22.051], [0.964, 7.241, 17.48], [8.882, 1.969, 22.051], [1.05, 7.214, 23.146], [7.768, 7.221, 21.756], [6.29, 0.221, 23.139], [4.999, 8.97, 23.503], [2.481, 8.974, 17.811], [1.051, 3.713, 23.146], [2.511, 0.213, 21.746], [5.039, 3.716, 21.551], [4.354, 3.317, 17.57], [4.155, 7.514, 17.577], [6.34, 5.374, 16.664], [6.292, 3.72, 23.138], [1.121, 2.253, 16.311], [3.803, 8.968, 19.861], [7.439, 5.471, 23.568], [4.341, 1.947, 19.86], [2.514, 3.716, 21.749], [10.255, 8.969, 23.523], [7.9, 9.176, 18.135], [7.5, 2.878, 16.298], [2.201, 1.962, 23.563], [6.806, 0.52, 18.314], [6.292, 7.221, 23.136], [6.315, 8.761, 19.251], [9.653, 6.659, 13.626], [4.966, 7.184, 19.438], [7.893, 5.208, 18.032], [1.148, 8.839, 19.466], [3.631, 1.966, 22.032], [7.442, 1.972, 23.573], [7.764, 0.222, 21.757], [5.067, 3.829, 19.36], [7.439, 8.972, 23.569], [3.63, 5.468, 22.031], [5.071, 0.07, 19.346], [2.511, 7.216, 21.744], [8.882, 8.972, 22.05], [9.041, 9.173, 19.863], [3.934, 5.447, 19.904], [4.213, 5.136, 15.236], [5.038, 0.219, 21.55], [10.259, 1.963, 23.52], [10.29, 0.209, 21.564], [0.128, 7.038, 19.545], [8.121, 2.008, 17.978], [6.41, 5.867, 19.207], [5.51, 3.522, 15.73], [7.98, 2.47, 14.29], [1.461, 5.25, 15.139], [2.355, 9.198, 13.995], [9.114, 1.24, 12.714], [0.357, 0.336, 16.158], [6.438, 6.693, 14.08], [3.968, 10.518, 17.708], [0.108, 3.986, 15.951], [1.486, 0.261, 17.915], [9.001, 7.258, 18.178], [9.59, 8.545, 16.016], [3.934, 2.1, 15.3], [8.918, 0.637, 15.199], [8.216, 7.539, 14.769], [4.05, 10.189, 14.158], [0.384, 4.798, 13.002], [5.004, 5.115, 12.296], [2.999, 1.813, 17.094]]}, "run_times": ["melt and quench of 2 cells with the learned potential PET-MAD, 64 runs (164 atoms): 3,988 to 5,623 s each on 4 vCPUs (AMD EPYC).", "r²SCAN relaxation, 127 runs (164 atoms): 100 to 1,087 s each on 16 vCPUs (AMD EPYC, Intel Xeon).", "HSE06 single point, 4 runs (164 atoms): 388 to 533 s each on 16 vCPUs (AMD EPYC)."]}